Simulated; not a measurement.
{"formula": "MgZrP2", "space_group": "R-3m", "property": "relaxed structure and formation energy", "method": {"name": "r²SCAN", "program": "dft", "known_error": "On compounds other than oxides and halides in our tests, it missed measured formation enthalpies by 0.06 eV per atom and volumes by 1.6% on average. Its competing phases and elements may have used any of our builds. Put on one zero, their energies agreed within 0.13 meV per atom in nine of ten, but about one magnetic run in fifty ended in another state."}, "notes": ["A learned potential took the relaxation's first steps, and DFT finished it. No distortion of lower symmetry was looked for, except any that an order of spins or orbitals brings, so the crystal may be unstable against one.", "The hull is built from a list of measured and predicted phases of these elements, in the same method. Most of those were relaxed by a learned potential and then loosely by DFT, which in a few left the potential's cell as it was.", "In our tests the cohesive energies of 22 transition metals missed by 0.4 eV per atom on average, and a compound carries its elements' errors in proportion.", "The states at the Fermi level are averaged over about 0.1 eV.", "The formation energy is relative to hcp Mg, ω-Zr (lower in r²SCAN than its usual form) and black P (measured enthalpies usually start from red P or else from white P, which lies higher).", "Our list of phases has no other structure of this formula, so none was compared."], "values": {"formation_energy_eV_per_atom": -1.082, "energy_above_hull_meV_per_atom": 55, "cohesive_energy_eV_per_atom": 4.62, "band_gap_eV": 0.0, "states_at_fermi_level_per_eV_per_atom": 0.15, "unenhanced_sommerfeld_coefficient_mJ_per_K2_per_mol_of_atoms": 0.35, "density_g_per_cm3": 3.87, "volume_Å3_per_atom": 19.06, "magnetic_order": "none", "dimensions_of_bonding": 3, "is_polar": false, "nearest_neighbours_Å": {"Zr–P": 2.66, "Mg–P": 2.69}, "neighbours": {"Mg": "6 P at 2.69 Å [MgP₆ octahedron]", "Zr": "6 P at 2.66 Å [ZrP₆ octahedron]", "P": "3 Zr at 2.66 Å and 3 Mg at 2.69 Å"}, "shortest_distances_of_other_pairs_Å": {"Mg–Mg": 3.77, "Zr–Zr": 3.77, "Mg–Zr": 3.79}, "lowest_mixture_of_other_formulas": [{"formula": "ZrP", "space_group": "P6_3/mmc", "share_of_atoms": 0.5, "formation_energy_eV_per_atom": -1.557, "structure_is_from": "the Materials Project"}, {"formula": "Mg3P2", "space_group": "Ia-3", "share_of_atoms": 0.375, "formation_energy_eV_per_atom": -0.824, "structure_is_from": "the Materials Project"}, {"formula": "MgP4", "space_group": "P2_1/c", "share_of_atoms": 0.125, "formation_energy_eV_per_atom": -0.399, "structure_is_from": "the Materials Project"}], "energy_above_that_mixture_meV_per_atom": 55}, "structure": {"cell": {"a": 3.768, "c": 18.606}, "sites": [["Mg", "3a", 0, 0, 0], ["Zr", "3b", 0, 0, 0.5], ["P", "6c", 0, 0, 0.2485]], "relaxed_in": "r²SCAN", "before_relaxation": {"source": "a calculated one from the Alexandria database", "space_group": "R-3m", "cell": {"a": 3.765, "c": 18.673}, "sites": [["Mg", "3a", 0, 0, 0], ["Zr", "3b", 0, 0, 0.5], ["P", "6c", 0, 0, 0.2489]]}}, "notes_on_the_results": {"notes": ["Through its 6 P, Mg shares edges with 6 Mg and 6 Zr, and corners with 6 Zr. Through its 6 P, Zr shares edges with 6 Mg and 6 Zr, and corners with 6 Mg.", "No moments survive from a start with parallel spins.", "Its electrons could fill whole bands, but these overlap the next by at least 0.71 eV."]}, "run_times": {"relaxation_and_ground_state": ["The learned potential PET-MAD, first guess at the structure, which DFT may not use (4 atoms): 15 s on 4 vCPUs (Intel Xeon).", "r²SCAN single point, 3 runs (4 atoms): from 4 s (500 k-points, light settings) to 12 s (500 k-points, spin-polarised, light settings) on 4 vCPUs (Intel Xeon), summing to 21 s.", "r²SCAN relaxation (4 atoms, 500 k-points, 5 steps): 8 s on 4 vCPUs (AMD EPYC).", "r²SCAN relaxation (4 atoms, 2,916 k-points, 4 steps): 6 s on 16 vCPUs (AMD EPYC).", "r²SCAN single point with band energies (4 atoms, 784 k-points, bands at 300 k-points): 10 s on 4 vCPUs (Intel Xeon).", "Together these used 5.2 vCPU-minutes."]}}